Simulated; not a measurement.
{"property": "core-level binding energies and their shifts (XPS)", "surface": "Ir(111), with a quarter layer of O in fcc hollows (2×2)", "species": "What this step leaves on the surface.", "step": "Dissociative adsorption, on Ir(111), with a quarter layer of O in fcc hollows (2×2): RuCp₂ dissociates at its bond to Cp", "equation": "RuCp₂ → Ru(C₅H₅)* + C₅H₅*", "notation": "A star marks what is bound to the surface. Cp is cyclopentadienyl.", "molecules": ["RuCp₂, bis(cyclopentadienyl)ruthenium"], "structure_from": "r²SCAN+rVV10 in our DFT code relaxed it, after a search with a learned potential. In that functional the step's energy is -2.65 eV, where a negative one is downhill. That doesn't show that the step occurs, and the product may have lower forms.", "series": ["Core levels after a step on several surfaces: RuCp₂ dissociates at its bond to Cp, changing the surface", "Core levels after a step on Ir(111), with a quarter layer of O in fcc hollows (2×2): RuL₂ dissociates at its bond to L, changing the ligand L"], "slab": "The slab was cut from the bulk crystal, with 4 atomic layers. The lowest 2 are held at the bulk's places. Here its cell has 64 Ir, 4 O, Ru, 10 C and 10 H in all, on 1.02 nm², which makes 0.98 of the added species per nm².", "definition": "A binding energy is the energy that takes one electron out of that atom's core shell, with the other electrons relaxed and the nuclei held, as in the main line of an X-ray photoelectron spectrum (XPS). It counts from the Fermi level. For a shift from a gas, the clean face's work function is added. A shift is this line less the other, so that a positive one is a higher binding energy. Its initial-state part is the change in the depth of the shell's Kohn–Sham level without a hole, and its final-state part is the rest, which is negative where the hole is better screened. Satellites, multiplets and vibrations are left out.", "method": "Plane-wave PAW DFT in VASP 6.6.1, in r²SCAN, RPBE and PBEsol, all on that one structure, with a cutoff of 450 eV, real-space projectors, Gaussian smearing of 0.15 eV, a shifted 3×3 mesh, and the Coulomb kernel cut off across the vacuum. The PAW files are Ir, O, Ru, C and H. Each energy is the difference of two self-consistent total energies, with and without the hole (ΔSCF). The hole is spherical and has no spin, and the rest of the core is frozen. The runs have no spin. The electron goes to the Fermi level. Our own classical correction, for a charge and its mirror image with the calculated dipole, takes out the repulsion of the hole's periodic images. Charges are Bader's, from critic2, and count the hole's own. They're only a rough guide to a shift, since a hole makes its atom's basin swell, and the border between two atoms of one element moves easily. So a species' gain of Bader electrons overstates what the hole draws from the slab, most of all where its atom is bonded to the surface. A bond here is a distance within about 0.4 Å of the sum of two covalent radii.", "scale": "The calculation gives only differences, so each functional is made to match one measured line of each element, which no shift depends on: Ru 3d5/2 at 280 eV from the Fermi level in ruthenium (as given by the X-Ray Data Booklet); C 1s at 290.84 eV in CH4 gas (as given by Wang and Chong, 2025); Ir 4f7/2 at 60.8 eV from the Fermi level in iridium (as given by the X-Ray Data Booklet); O 1s at 539.9 eV in H2O gas (as given by Ozaki et al., 2016).", "known_errors": "Our lab check was on faces of metals, clean and with atoms or small molecules. r²SCAN missed 19 measured shifts of the substrate's own top atoms by 0.07 eV on average, or 20% of their mean size (RPBE by 0.06 eV and PBEsol by 0.06 eV), and by 0.1 at most, and had the right sign in 15 of the 15 of 0.2 eV or more. It missed 34 binding energies by 0.20 eV on average, or 0.05% (RPBE by 0.26 eV and PBEsol by 0.27 eV), and by 0.7 at most. In a change of those from one species or surface to another it missed by 0.29 eV, or 23% of the changes' mean size. That met our own marks. It had no case like this one, with such a species on this sort of substrate, so these values' errors may be larger. A transition metal's own line in a compound is less sure: r²SCAN missed 6 measured shifts of Ti, Cr, Fe and Co between gases by 0.45 eV on average, or 18% (HSE06 by 0.30 eV). The scale of Ru is set in a metallic crystal, and carries over to other materials less well. On such scales r²SCAN's binding energies of gases were off from measurements by -0.1 to +0.1 eV for Sn, -1.2 to -0.3 eV for Ti, -1.1 to -0.3 eV for Cr, +0.3 to +0.4 eV for Fe and +0.2 to +0.9 eV for Co (at most 0.3%), and no other element was tested. A distance between such a line and another element's has that error too, and shifts between like compounds should be surer. On the molecules by which we chose the PAW files, r²SCAN's shifts differed on average from those of all-electron PySCF, whose whole core relaxes, by 0.34 eV for Ru (5%; 3 molecules; 0.07 eV in the final-state part alone), 0.05 eV for C (1%; 10 molecules; 0.03 eV in the final-state part alone) and 0.03 eV for O (2%; 8 molecules; 0.05 eV in the final-state part alone). No all-electron calculation has tested the frozen core of Ir. In tests on Al, Cu or Ru, a line moved by 0.02 eV on average and 0.07 at most with the holes twice as far apart, at the same coverage (6 holes, in PBEsol); by 0.01 eV on average and 0.02 at most with a finer k-mesh (6 holes, in PBEsol); by 0.04 eV on average and 0.14 at most with a cutoff of 600 eV and exact projectors (6 holes, in r²SCAN). At the top of a tall species the holes' distance moved one by 0.11 eV. No thicker slab of a metal was tested. No shift of a surface species from a free molecule was checked against measurements, and such a one also has the error of the face's vacuum level. The lines are for this coverage, and include the field of the species in the other cells. In three PBEsol tests outside metals, a quarter of the coverage moved a line by 0.14 to 0.37 eV, or 14 to 27% of the species' change to the vacuum level. A line also depends on its structure: bonds 0.02 Å shorter moved one molecule's Hf 4f by 0.22 eV.", "substrate": {"about": "Its own lines are of a hole in a supercell of 64 atoms of the bulk crystal, at the slab's calculated lattice. The scales' crystals have lattices of their own, so even a pure metal's line can differ a little from the one that sets its scale.", "binding_energy_eV": {"Ir 4f7/2": {"r²SCAN": 60.81, "RPBE": 60.81, "PBEsol": 60.81}}, "clean_face's_work_function_eV": {"r²SCAN": 5.71, "RPBE": 5.47, "PBEsol": 5.73}, "work_function_with_the_species_in_r²SCAN_eV": 4.04}, "lines": [{"line": "Ru 3d5/2", "atom": "Ru1", "which_is": "Ru in C5H5Ru, bonded to 5 C, and to O and 3 Ir of the surface", "atoms_like_it_with_itself": 1, "bond_lengths_ang": {"C": [2.18, 2.2, 2.2, 2.2, 2.2], "surface O": [1.98], "surface Ir": [2.59, 2.64, 2.66]}, "height_over_the_clean_face's_outermost_heavy_atom_ang": 0.9, "binding_energy_eV": {"r²SCAN": 279.96, "RPBE": 279.91, "PBEsol": 279.89}, "shifts": [{"from": "free RuCp2's Ru bonded to 10 C", "eV": {"r²SCAN": -0.1, "RPBE": -0.28, "PBEsol": -0.09}, "initial-state_part_in_r²SCAN_eV": 2.8, "final-state_part_in_r²SCAN_eV": -2.9}], "in_r²SCAN": {"bader_charge_without_and_with_the_hole_e": [0.69, 0.36], "species'_gain_of_bader_electrons_with_the_hole": 1.15, "correction_for_the_hole's_images_already_included_eV": 0.0}}, {"line": "C 1s", "atom": "C2", "which_is": "C in C5H5, bonded to H and 2 C, and to Ir of the surface", "atoms_like_it_with_itself": 5, "bond_lengths_ang": {"H": [1.08], "C": [1.42, 1.49], "surface Ir": [2.22]}, "height_over_the_clean_face's_outermost_heavy_atom_ang": 0.9, "binding_energy_eV": {"r²SCAN": 284.08, "RPBE": 284.13, "PBEsol": 284.22}, "shifts": [{"from": "free RuCp2's C bonded to H, 2 C and Ru", "eV": {"r²SCAN": -0.29, "RPBE": -0.42, "PBEsol": -0.26}, "initial-state_part_in_r²SCAN_eV": 2.18, "final-state_part_in_r²SCAN_eV": -2.47}], "in_r²SCAN": {"bader_charge_without_and_with_the_hole_e": [-0.11, -1.17], "species'_gain_of_bader_electrons_with_the_hole": 0.89, "range_of_the_like_atoms'_initial-state_shifts_from_this_one_eV": [-0.37, 0.08], "correction_for_the_hole's_images_already_included_eV": 0.0}}, {"line": "C 1s", "atom": "C3", "which_is": "C in C5H5Ru, bonded to H, 2 C and Ru", "atoms_like_it_with_itself": 5, "bond_lengths_ang": {"H": [1.08], "C": [1.43, 1.43], "Ru": [2.2]}, "height_over_the_clean_face's_outermost_heavy_atom_ang": 3.0, "binding_energy_eV": {"r²SCAN": 284.4, "RPBE": 284.41, "PBEsol": 284.49}, "shifts": [{"from": "free RuCp2's C bonded to H, 2 C and Ru", "eV": {"r²SCAN": 0.03, "RPBE": -0.14, "PBEsol": 0.0}, "initial-state_part_in_r²SCAN_eV": 2.22, "final-state_part_in_r²SCAN_eV": -2.19}], "in_r²SCAN": {"bader_charge_without_and_with_the_hole_e": [-0.11, -1.23], "species'_gain_of_bader_electrons_with_the_hole": 0.87, "range_of_the_like_atoms'_initial-state_shifts_from_this_one_eV": [-0.12, 0.09], "correction_for_the_hole's_images_already_included_eV": -0.04}}, {"line": "Ir 4f7/2", "atom": "Ir4", "which_is": "surface Ir bonded to 9 Ir, and to 2 C of the species", "atoms_like_it_with_itself": 2, "bond_lengths_ang": {"Ir": "2.68 to 2.81", "species C": [2.19, 2.22]}, "height_over_the_clean_face's_outermost_heavy_atom_ang": -1.1, "binding_energy_eV": {"r²SCAN": 60.58, "RPBE": 60.58, "PBEsol": 60.58}, "shifts": [{"from": "the substrate's own line", "eV": {"r²SCAN": -0.23, "RPBE": -0.22, "PBEsol": -0.23}, "initial-state_part_in_r²SCAN_eV": -0.43, "final-state_part_in_r²SCAN_eV": 0.2}], "in_r²SCAN": {"bader_charge_without_and_with_the_hole_e": [0.07, -0.09], "range_of_the_like_atoms'_initial-state_shifts_from_this_one_eV": [0.0, 0.1], "correction_for_the_hole's_images_already_included_eV": 0.0}}, {"line": "O 1s", "atom": "O5", "which_is": "surface O bonded to 2 Ir, and to Ru of the species", "atoms_like_it_with_itself": 1, "bond_lengths_ang": {"Ir": [2.07, 2.1], "species Ru": [1.98]}, "height_over_the_clean_face's_outermost_heavy_atom_ang": 0.4, "binding_energy_eV": {"r²SCAN": 529.82, "RPBE": 529.95, "PBEsol": 530.2}, "in_r²SCAN": {"bader_charge_without_and_with_the_hole_e": [-0.83, -0.65], "correction_for_the_hole's_images_already_included_eV": 0.0}}, {"line": "Ir 4f7/2", "atom": "Ir6", "which_is": "surface Ir bonded to O and 9 Ir, and to Ru of the species", "atoms_like_it_with_itself": 3, "bond_lengths_ang": {"O": [2.04], "Ir": "2.64 to 2.82", "species Ru": [2.64]}, "height_over_the_clean_face's_outermost_heavy_atom_ang": -1.1, "binding_energy_eV": {"r²SCAN": 60.85, "RPBE": 60.84, "PBEsol": 60.85}, "shifts": [{"from": "the substrate's own line", "eV": {"r²SCAN": 0.04, "RPBE": 0.03, "PBEsol": 0.04}, "initial-state_part_in_r²SCAN_eV": 0.0, "final-state_part_in_r²SCAN_eV": 0.04}], "in_r²SCAN": {"bader_charge_without_and_with_the_hole_e": [0.18, 0.01], "range_of_the_like_atoms'_initial-state_shifts_from_this_one_eV": [-0.11, 0.05], "correction_for_the_hole's_images_already_included_eV": 0.0}}, {"line": "Ir 4f7/2", "atom": "Ir7", "which_is": "surface Ir bonded to 9 Ir, and to C of the species", "atoms_like_it_with_itself": 1, "bond_lengths_ang": {"Ir": "2.66 to 2.76", "species C": [2.14]}, "height_over_the_clean_face's_outermost_heavy_atom_ang": -1.2, "binding_energy_eV": {"r²SCAN": 60.57, "RPBE": 60.57, "PBEsol": 60.57}, "shifts": [{"from": "the substrate's own line", "eV": {"r²SCAN": -0.24, "RPBE": -0.24, "PBEsol": -0.24}, "initial-state_part_in_r²SCAN_eV": -0.37, "final-state_part_in_r²SCAN_eV": 0.13}], "in_r²SCAN": {"bader_charge_without_and_with_the_hole_e": [0.11, -0.07], "correction_for_the_hole's_images_already_included_eV": 0.0}}], "agreement_of_the_functionals": {"shifts_whose_sign_they_agree_on": 3, "shifts_whose_sign_they_disagree_on": 0, "other_shifts_within_0.1_eV_of_zero_in_one_or_more": 3, "their_mean_span": "0.09 eV, or 57% of the shifts' mean size"}, "clean_face's_top_atoms'_binding_energies_in_r²SCAN_eV": ["O bonded to 3 Ir, 0.0 Å deep: 530.22", "Ir bonded to O and 9 Ir, 1.2 Å deep: 60.71", "Ir bonded to 9 Ir, 1.3 Å deep: 60.08", "Ir bonded to 12 Ir, 3.4 Å deep: 60.88"], "structure": {"about": "In Å, with z along the outward normal. The atoms with lines are numbered, and the rest of the species and the slab's nearest atoms follow.", "cell_ang": [[10.844, 0.0, 0.0], [-5.422, 9.391, 0.0], [0.0, 0.0, 22.0]], "atoms": ["Ru1 0.00 0.00 0.00", "C2 4.68 -3.35 0.00", "C3 0.71 0.23 2.07", "Ir4 5.53 -3.01 -2.03", "O5 0.74 -1.77 -0.52", "Ir6 0.08 1.64 -2.07", "Ir7 2.85 -3.04 -2.18", "C 3.51 -1.31 0.01", "C 3.31 -2.78 -0.10", "C 5.64 -2.31 0.04", "C 4.91 -1.02 0.06", "H 2.74 -0.66 0.39", "H 2.51 -3.24 0.47", "H 4.87 -4.36 0.34", "H 6.65 -2.41 0.43", "H 5.33 -0.12 0.48", "C -1.54 0.31 1.54", "C -0.97 1.57 1.20", "C 0.43 1.52 1.50", "C -0.51 -0.51 2.08", "H -2.56 0.01 1.37", "H -1.50 2.39 0.75", "H 1.13 2.31 1.33", "H 1.67 -0.11 2.43", "H -0.62 -1.54 2.37", "O 0.14 3.29 -0.88", "Ir 1.45 -0.67 -2.12", "Ir 0.14 -2.98 -2.12", "Ir 4.19 -0.64 -1.98", "O 8.23 -1.49 -0.87", "Ir -1.29 -0.62 -2.16", "Ir 2.81 -4.59 -4.34", "Ir 4.18 -2.23 -4.35", "Ir 4.14 -5.39 -2.18", "Ir 1.48 -5.35 -2.14", "Ir 1.48 -2.25 -4.37", "Ir 8.24 -3.07 -2.13", "Ir -2.62 1.70 -2.21", "Ir 6.96 -5.33 -2.12", "Ir 0.09 0.12 -4.34", "Ir 2.83 1.67 -2.19", "Ir 6.89 -0.62 -2.20", "Ir -1.25 2.47 -4.38", "Ir 1.46 2.46 -4.36", "Ir 5.53 -4.57 -4.37", "Ir 6.86 -2.24 -4.38", "Ir 5.54 1.68 -2.15"]}, "run_times": ["the ground state of a slab in VASP, in PBEsol and then RPBE and then r²SCAN (89 atoms): 2,642 s on 16 vCPUs (AMD EPYC).", "a core hole of a slab in VASP, in PBEsol and then RPBE and then r²SCAN, 7 runs (89 atoms): 2,027 to 3,762 s each on 16 vCPUs (AMD EPYC, Intel Xeon)."]}